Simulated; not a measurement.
{"material": "amorphous Co₆₈B₂₆Ta₆", "nominal_atomic_percent": {"B": 26.0, "Co": 68.0, "Ta": 6.0}, "how_its_cells_were_made": "The learned potential PET-OMat-S 1.0 cooled 4 melts of about 100 atoms (starting temperature 2500 to 2700 K) at 70 to 75 K/ps, with its pressure corrected to DFT's, to 45% of their starting temperature, and then to 300 K in a few ps. VASP, in r²SCAN at one k-point, with collinear spin from a ferromagnetic start, then relaxed each glass's atoms and volume at 0 K. So fast a quench leaves more disorder than a real glass has, and the composition may really crystallise or unmix.", "cell": "Number 3 of 4. One cell's values scatter about the glass's.", "atoms_in_the_cell": {"B": 26, "Co": 68, "Ta": 6}, "structure": {"method": "A learned potential's quench, relaxed in r²SCAN by VASP.", "cubic_cell_side_angstrom": 9.902, "positions_angstrom": {"B": [[9.21, 6.96, 0.13], [5.47, 0.85, 4.05], [4.51, 4.82, 2.39], [7.29, 3.41, 3.76], [8.57, 7.1, 6.64], [7.22, 4.56, 7.44], [0.49, 4.2, 2.29], [6.76, 7.65, 3.69], [2.94, 8.77, 9.04], [2.66, 7.03, 0.03], [7.04, 9.12, 8.82], [5.37, 7.62, 7.13], [2.75, 1.98, 1.37], [5.39, 0.48, 1.25], [2.87, 6.93, 5.4], [8.28, 2.25, 9.15], [0.24, 9.42, 1.88], [9.89, 9.78, 9.35], [1.63, 8.11, 2.22], [3.41, 4.06, 7.6], [7.07, 9.84, 1.35], [7.59, 0.62, 6.29], [7.52, 2.71, 0.87], [1.07, 0.86, 6.51], [3.94, 9.77, 4.03], [0.52, 3.58, 6.35]], "Co": [[1.34, 1.5, 4.64], [4.19, 1.25, 2.53], [6.66, 4.38, 1.97], [2.09, 4.97, 5.85], [8.9, 1.07, 0.93], [7.18, 8.52, 6.9], [6.44, 5.56, 4.08], [4.37, 7.22, 8.92], [1.03, 8.19, 0.21], [9.67, 7.26, 2.09], [5.18, 3.27, 3.51], [3.92, 5.57, 4.22], [3.13, 7.98, 3.6], [2.65, 2.65, 9.17], [3.96, 0.72, 9.87], [6.7, 6.15, 6.34], [8.75, 5.19, 1.05], [2.37, 9.49, 5.38], [8.38, 8.72, 0.32], [8.98, 3.54, 7.75], [7.28, 4.08, 9.41], [7.29, 6.89, 1.77], [6.68, 1.65, 2.45], [9.21, 1.88, 6.14], [1.81, 6.69, 8.07], [0.52, 8.76, 3.92], [4.7, 2.21, 7.96], [8.67, 5.26, 3.44], [1.33, 4.33, 8.11], [0.01, 3.34, 0.14], [0.61, 1.74, 8.32], [3.93, 1.69, 5.09], [6.97, 2.38, 7.39], [1.27, 9.24, 7.82], [2.34, 2.67, 6.56], [5.1, 7.63, 5.07], [6.55, 1.18, 9.67], [9.3, 8.0, 8.17], [5.82, 8.47, 0.47], [5.14, 9.41, 8.24], [9.24, 5.62, 8.53], [7.06, 9.45, 4.69], [0.87, 2.12, 2.16], [8.67, 3.13, 2.35], [3.27, 5.11, 9.36], [3.01, 6.14, 1.86], [5.1, 6.89, 2.61], [3.37, 8.24, 6.97], [9.36, 9.34, 6.01], [5.3, 5.74, 0.63], [2.11, 0.21, 2.76], [3.06, 0.67, 7.57], [4.06, 5.98, 6.79], [8.4, 0.46, 8.16], [3.45, 8.54, 1.2], [5.15, 9.85, 6.01], [5.56, 9.11, 2.85], [5.33, 4.68, 8.3], [8.51, 7.33, 4.63], [1.61, 0.57, 0.38], [8.19, 9.0, 2.7], [7.86, 3.99, 5.59], [1.03, 5.75, 0.37], [0.25, 3.61, 4.36], [9.63, 5.48, 6.1], [0.94, 7.48, 6.01], [6.69, 1.94, 5.05], [2.21, 3.94, 1.21]], "Ta": [[1.22, 6.12, 3.75], [8.94, 1.17, 3.78], [2.7, 3.43, 3.52], [7.02, 6.71, 8.88], [5.21, 3.9, 5.9], [4.87, 3.05, 0.72]]}}, "density": {"method": "The volume that VASP's r²SCAN gave after the learned potential's quench.", "known_error": "Against 31 measured amorphous metals it was 3% high on average, and its root-mean-square error in a change was 9%.", "g_per_cm3": 9.19}}